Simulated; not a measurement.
{"formula": "MgHg2CdTe4", "space_group": "I-42m", "property": "doping limits", "method": {"name": "r²SCAN+rVV10 supercells of the charged native defects, at one k-point, corrected for their size, and set against HSE06's band edges", "program": "VASP 6.6.1, with our DFT code for the band edges and the permittivity, and pydefect 0.10.1 for the correction", "known_error": "Where two crystals' limits differed by 0.75 eV or more, the one with the lower value had reached the higher measured carrier density in 26 of 26 p-type pairs, mostly against three oxides, and 36 of 47 n-type ones, and in wide gaps the limits can be too hopeful by 0.7 eV or more."}, "notes": ["A limit is the Fermi level at which the first of these native defects costs nothing, and says nothing of whether a dopant dissolves or is shallow.", "The remaining notes are on the crystal's structure and ground state.", "The ground state's two gaps alone don't show whether spin–orbit coupling has inverted the bands.", "Without spin–orbit coupling, a narrow gap in r²SCAN+rVV10 of a compound of Sb, Te, Hg or Tl can be too wide as well as too narrow.", "With spin–orbit coupling a gap in r²SCAN+rVV10 is usually too narrow, unless the bands are inverted, so it needn't be nearer the real one than the gap without."], "caution": "Some of these results are doubtful; see the notes after them.", "structure": {"cell": {"a": 6.513, "c": 12.954}, "sites": [["Mg", "2a", 0, 0, 0], ["Hg", "4d", 0, 0.5, 0.25], ["Cd", "2b", 0, 0, 0.5], ["Te", "8i", 0.2475, 0.2475, 0.1231]], "relaxed_in": "r²SCAN+rVV10", "starting_structure": "a calculated one from the Alexandria database"}, "values": {"host_band_gap_eV": 1.11, "p_type_limit_above_valence_band_eV": 0.05, "n_type_limit_below_conduction_band_eV": -0.09, "growth_for_these_limits": "the best for each doping"}, "ground_state": {"method": "r²SCAN+rVV10", "program": "our DFT code", "energy_above_hull_meV_per_atom": 11, "magnetic_order": "none"}, "notes_on_the_results": {"notes": ["The limits are from vacancies of Mg, Hg, Cd and Te; interstitial Mg, Hg, Cd and Te; the antisites Te on Mg, Te on Hg, Te on Cd, Mg on Te, Hg on Te and Cd on Te. Net charges are in brackets, with any spin. With its electrons paired, each is taken at its usual charges, or, if it has none, at growing charges of both signs, up to one that is too great for it, and beyond 4 only as far as its ions' full charges lead. Unpaired electrons are tried where one of those states has a level for them. A listed state needn't be the defect's stable one anywhere in the gap, and at a high charge may include carriers that the host traps beside it. The supercell has 48 atoms, and its images lie 12.2 Å apart. There, at one mean-value k-point, away from Γ, VASP relaxed 63 defect structures with PBEsol, and then, with r²SCAN+rVV10, each defect's best at each charge that it held. A relaxation stops, often at its first step in the second functional, once it is predicted to gain under 4 meV more in the first or 8 meV in the second, and that gain is counted. One that runs out of steps may have up to 50 meV left. The size correction (after Kumagai and Oba) uses a static permittivity of 13.0 to 15.5 by axis.", "Aligned by the mean electrostatic potential, HSE06's valence-band top lies 0.22 eV below r²SCAN+rVV10's, and its conduction-band bottom 0.18 eV above r²SCAN+rVV10's, whose gap is 0.71 eV with the supercell's settings. These values leave out spin–orbit coupling, which narrows the ground state's gap by 0.24 eV. The chemical potentials are bounded by the crystal's competing phases, calculated in our DFT code with r²SCAN+rVV10 at 0 K. Any lower form of its own formula is ignored. These energies put the crystal 11 meV per atom above its competing phases of other formulas, which is within the functional's error, so it is taken as level with them, which narrows the chemical potentials' range or fixes them.", "p-type limit: 0.05 eV, counted from the valence-band top into the gap. With the Fermi level there, interstitial Mg (2+) costs nothing. By HSE06's edges that is too near the edge to tell whether p-type doping is hindered. This is with chemical potentials, counted from the elements at 0 K, of −1.97 eV for Mg, −0.23 eV for Hg, −0.95 eV for Cd and −0.09 eV for Te, in equilibrium with solid CdTe from the Materials Project, solid HgTe from the Materials Project, solid MgTe from the Materials Project and solid MgTe₂ from the Materials Project.", "In that growth, with the Fermi level at the valence-band top, the formation energies, in the order in which the donors would pin it, are −0.10 eV for interstitial Mg (2+), 0.01 eV for interstitial Cd (2+), 0.08 eV for interstitial Hg (2+), 0.72 eV for Hg on Te (2+), 0.80 eV for Te on Mg (2+), 0.83 eV for the Te vacancy (2+), 0.91 eV for Te on Cd (2+), 0.95 eV for Te on Hg (2+), 2.06 eV for Mg on Te (4+), 0.93 eV for interstitial Hg (+, spin 1/2), 1.94 eV for Cd on Te (2+), 2.13 eV for Mg on Te (2+), 1.07 eV for Te on Mg (+, spin 1/2), 1.12 eV for Te on Cd (+, spin 1/2), 1.14 eV for Te on Hg (+, spin 1/2), 1.77 eV for Hg on Te (+, spin 1/2), 2.78 eV for Mg on Te (+, spin 1/2) and 2.79 eV for Cd on Te (+, spin 1/2). Interstitial Mg (2+) has 4 Te at 2.83 Å, 2 Hg at 3.31 Å, 2 Cd at 3.33 Å and 2 Mg at 3.35 Å.", "n-type limit: −0.09 eV, counted from the conduction-band bottom into the gap, and so inside the band. Only with the Fermi level there would the Mg vacancy (2−) cost nothing. By HSE06's edges that is too near the edge to tell whether n-type doping is hindered. This is with chemical potentials, counted from the elements at 0 K, of −1.74 eV for Mg, 0.00 eV for Hg, −0.71 eV for Cd and −0.32 eV for Te, in equilibrium with elemental Hg, solid CdTe from the Materials Project, solid HgTe from the Materials Project and solid MgTe from the Materials Project.", "In that growth, with the Fermi level at the conduction-band bottom, the formation energies, in the order in which the acceptors would pin it, are 0.19 eV for the Mg vacancy (2−), 0.33 eV for the Cd vacancy (2−), 0.43 eV for the Hg vacancy (2−), 1.28 eV for the Te vacancy (2−), 1.66 eV for Hg on Te (2−), 2.87 eV for Cd on Te (2−), 3.36 eV for Mg on Te (2−), 1.74 eV for the Te vacancy (−, spin 1/2), 1.82 eV for Hg on Te (−, spin 1/2), 3.73 eV for interstitial Te (2−), 2.81 eV for Cd on Te (−, spin 1/2), 2.86 eV for interstitial Te (−, spin 1/2) and 3.00 eV for Mg on Te (−, spin 1/2). Where a defect costs more at a greater charge, by these energies it never takes that charge with the Fermi level in the gap. For a lower form of interstitial Te (2−) there is only a rough estimate from PBEsol, by which it would pin the Fermi level later. Around the Mg vacancy (2−), its 4 nearest Te (at first 2.78 Å away) move about 0.35 Å inwards.", "Te on Mg (4+), Te on Mg (3+), Te on Hg (4+), Te on Hg (3+), Te on Cd (4+), Te on Cd (3+), Hg on Te (4+), Hg on Te (3+), Cd on Te (4+) and Cd on Te (3+) are left out, since each doesn't hold that charge here, and takes electrons from the valence band or from distant atoms. Mg on Te (4−), Mg on Te (3−), Hg on Te (4−), Hg on Te (3−), Cd on Te (4−) and Cd on Te (3−) are left out, since each doesn't hold that charge here, and gives electrons to the conduction band or to distant atoms. Whether a defect holds a charge was tested only in PBEsol or r²SCAN, so a state that is left out might be held with the Fermi level between r²SCAN's band edge and HSE06's. Both limits lie beyond r²SCAN's own band edges, so such a state could pin the Fermi level sooner."]}, "run_times": {"this_property": ["Our DFT code, r²SCAN single point, 2 runs (8 atoms): 9 s (32 k-points) and 15 s (147 k-points) on 4 vCPUs (AMD EPYC).", "Our DFT code, r²SCAN single point with band energies, 3 runs (8 atoms, 75 k-points): from 11 s (bands at 3 k-points) to 27 s (bands at 61 k-points) on 4 vCPUs (AMD EPYC), summing to 50 s.", "Our DFT code, HSE06 single point (8 atoms, 75 k-points): 44 s on 16 vCPUs (AMD EPYC).", "Our DFT code, r²SCAN DFPT Γ-point phonons, permittivity and Born charges with their ground state (8 atoms, 147 k-points, further k-points of its own for the field's response): 89 s on 16 vCPUs (AMD EPYC).", "pydefect, finite-size charge corrections, 94 runs: 2 to 5 s each on 4 vCPUs (Intel Xeon), summing to 4.2 min.", "Its runs, timed or not, include those on the perfect crystal, and any on an element, but not those behind its hull of competing phases."]}}